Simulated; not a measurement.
{"title": "HBr replacing H on (*Si)₂(*SiH)SiH, on Si(100)-(2×1), with one H on each dimer atom", "sort": "exchange of an end group", "process": "chemical etching, by neutral molecules or atoms in a vacuum, with no ions, light or solvent", "equation": "(*Si)₂(*SiH)SiH + HBr(g) → (*Si)₂(*SiH)SiBr + H₂(g)", "notation": "A star marks an atom that is bound to the rest of the solid, a dot a dangling bond, and (g) one molecule or atom in the gas.", "surface": "Si(100)-(2×1), with one H on each dimer atom.", "molecules": ["HBr, hydrogen bromide"], "series": [{"series": "A molecule breaks one of a surface atom's bonds (the proton's relay: none; the surface: Si(100)-(2×1), with one H on each dimer atom; the site: 1; the bond: to H; the atom's end groups: H; the atom's bonds to the solid: 3)", "what_changes": "the etchant", "here": "HBr"}, {"series": "A molecule breaks one of a surface atom's bonds (the etchant: HBr; the proton's relay: none; the atom's end groups: H; the atom's bonds to the solid: 3; the kind of bond: an end group's)", "what_changes": "the surface and its site", "here": "Si(100)-(2×1), with one H on each dimer atom; site 1; (*Si)₂(*SiH)SiH; bond to H"}], "method": {"slab": "The slab was cut from the bulk crystal, with 7 atomic layers and an H-capped back. The lowest 2 layers and their H are held. For this record DFT relaxed all but the 32 held atoms of the slab's 80 (Si₅₆H₂₄), in a periodic cell of 10.87 by 10.87 Å at 90° (1.18 nm²) that is 27.5 Å high.", "dft": "Plane-wave PAW DFT, with a cutoff of 510 eV (around which the plane waves fade out), a 2×2 mesh of k-points shifted from Γ by 0.5 and 0.5 of a step, Gaussian smearing of 0.01 eV and a dipole correction. Each gas is one molecule in a box, at the same cutoff. Structures were converged on r²SCAN+rVV10's own forces, to 0.03 eV/Å unless a doubt says otherwise, by our optimiser, in which a learned potential only chooses the next point. Each energy is then a single point with a search for lower electronic states, magnetic ones included. The values in HSE06-D3(BJ), rev-vdW-DF2, RPBE and ωB97M-V are such single points on r²SCAN+rVV10's structures, and not those methods' own minima or saddles. RPBE has no dispersion term, so can put a state that dispersion binds, as it does a large adsorbed molecule, far too high.", "search": "Paths were searched with the potential PET-MAD (PET-MAD-S 1.6, learned from r²SCAN without spin), with D3(BJ) added. From 1 choice of reacting atoms it relaxed 112 poses with the bonds half made, tried to climb from 16 of them to saddles, and drove the bonds from 10 other starts, and found 26 paths, repeats included. 4 of the lowest paths were then tried in DFT. The record gives one that runs downhill from the gas if there is one, and otherwise the lowest, preferring those without side reactions. Each saddle has a negative curvature in DFT, and was followed down on both sides. A lower path, or another reaction altogether, may exist. Any barrier between the gas and the path's start wasn't searched for in DFT. Beside those counts, a second search from 40 new starts, with another learned potential, offered DFT two further paths. The lowest product was also sought by a second search, from new starts.", "clusters": "A value “on a cluster” is the slab's in ωB97M-V, plus the named method's less ωB97M-V's on H11BrSi4, which is cut from each structure around the reacting atoms, with H on its 8 cut bonds. A gas is its own cluster. Those runs are the DFT code's, all-electron and scalar-relativistic, with the functionals in x2c-TZVPPall with added diffuse functions, and with no counterpoise correction. CCSD(T) is on restricted Hartree–Fock orbitals, with a frozen core and frozen natural orbitals, in x2c-TZVPPall, and MP2 adds the step to x2c-QZVPPall with diffuse functions, without extrapolating. Whatever the cluster leaves out, such as most of a molecule's binding by dispersion, stays the hybrid's. As a test of the cut, the change from r²SCAN+rVV10 to ωB97M-V in the barrier differs by 0.01 eV between cluster and slab, or 1% of that value.", "zero_point_terms": "They are harmonic, from the vibrations of 8 atoms at and around the reacting bonds, with all the others held.", "warnings": "The optimiser's points go through the program's interface for dynamics, which can warn of a trajectory's energy whenever the search jumps to an unrelated structure. A real change of electronic state at a given structure shows against its single point, and is then listed as a doubt."}, "known_errors": ["Where 17 saddles from the same search were set against experiments, mostly for small molecules on silicon and metals, r²SCAN+rVV10's energy from the gas was off by 0.38 eV on average (70% of their mean size), and too low in 16. Against seven measured activation energies of eliminations from silanes, halodisilanes and germanes in the gas, r²SCAN+rVV10 with zero-point terms was off by 0.18 eV on average (8%), and missed our mark on the changes between like reactions (0.28 eV off, or about 100% of their mean size). On those molecules ωB97M-V (7%) and CCSD(T) (5%) met our marks. The highest step of one atom's removal didn't predict the measured activation energies of eight whole etches of Si and SiO₂, and missed our mark. Three of those, all by halogens or their atoms, had a stage for which no path to a stable product was found, and the other five were off by 0.8 eV on average (about 80%).", "In a random 44 steps with a whole barrier, a harder search from another seed moved that by a mean 0.04 eV (3%), and lowered no highest saddle by over 0.05 eV, but in two it found only a barrier 0.3 or 0.5 eV (5 or 48%) higher. Of eight with a partial or stray path, it lowered one by 1.05 eV (75% of those barriers' mean). Of 11 with no barrier, it gave a saddle in one. ", "Energies are electronic ones, extrapolated to no smearing, with no zero-point, thermal or entropy terms and no spin–orbit coupling. They hold for this slab and coverage, and the slab's size wasn't varied for this case."], "doubts": ["This is the flat monohydride, whereas a wafer that was last cleaned in HF is rougher and richer in H."], "reacting_bonds": {"mechanism_searched": "The reacting Si atom gains Br, and the H atom from which it parts gains H.", "site_and_mechanism": "directly", "bonds_to_form": ["Si49–Br81", "H73–H82"], "bonds_to_break": ["Br81–H82", "Si49–H73"]}, "outcome": "One saddle was found on the path.", "values": [{"quantity": "barrier", "definition": "The energy of the saddle less that of the path's start.", "eV": {"r²SCAN+rVV10": 1.11, "CCSD(T) on a cluster": 1.36, "HSE06-D3(BJ)": 1.14, "rev-vdW-DF2": 1.06, "RPBE": 1.3, "ωB97M-V": 1.27}, "agreement": "The slab's 4 methods with dispersion span 0.21 eV, or 19% of r²SCAN+rVV10's value.", "zero_point_term_to_add_eV": {"r²SCAN+rVV10": -0.02}}, {"quantity": "saddle's energy from the gas", "definition": "The energy of the saddle less that of the reactants apart. It's negative where the saddle lies below the gas's level.", "eV": {"r²SCAN+rVV10": 0.94, "CCSD(T) on a cluster": 1.17, "HSE06-D3(BJ)": 0.89, "rev-vdW-DF2": 0.88, "RPBE": 1.44, "ωB97M-V": 1.09}, "agreement": "The slab's 4 methods with dispersion agree on the sign, and span 0.21 eV, or 22% of r²SCAN+rVV10's value. RPBE, without dispersion, has the same sign as r²SCAN+rVV10.", "zero_point_term_to_add_eV": {"r²SCAN+rVV10": 0.01}}, {"quantity": "reverse barrier", "definition": "The energy of the saddle less that of the path's end.", "eV": {"r²SCAN+rVV10": 1.89, "CCSD(T) on a cluster": 2.09, "HSE06-D3(BJ)": 1.89, "rev-vdW-DF2": 1.85, "RPBE": 2.11, "ωB97M-V": 2.02}, "agreement": "The slab's 4 methods with dispersion span 0.17 eV, or 9% of r²SCAN+rVV10's value.", "zero_point_term_to_add_eV": {"r²SCAN+rVV10": 0.02}}, {"quantity": "largest rise", "definition": "Each method's own largest rise from one state to a later one, between the reactants and the products, among the states that it calculated. In r²SCAN+rVV10 it's from the path's start to the saddle.", "eV": {"r²SCAN+rVV10": 1.11, "CCSD(T) on a cluster": 1.36, "HSE06-D3(BJ)": 1.14, "rev-vdW-DF2": 1.06, "RPBE": 1.44, "ωB97M-V": 1.27}, "agreement": "The slab's 4 methods with dispersion span 0.21 eV, or 19% of r²SCAN+rVV10's value.", "zero_point_term_to_add_eV": {"r²SCAN+rVV10": -0.02}}, {"quantity": "adsorption energy", "definition": "The energy of the path's start less that of the reactants apart. It's negative where the gas binds, before it reacts. Only places near the reacting sites were searched.", "eV": {"r²SCAN+rVV10": -0.17, "CCSD(T) on a cluster": -0.19, "HSE06-D3(BJ)": -0.26, "rev-vdW-DF2": -0.17, "RPBE": 0.14, "ωB97M-V": -0.18}, "agreement": "The slab's 4 methods with dispersion agree on the sign, and span 0.09 eV, or 53% of r²SCAN+rVV10's value. RPBE, without dispersion, has the opposite sign to r²SCAN+rVV10.", "zero_point_term_to_add_eV": {"r²SCAN+rVV10": 0.02}}, {"quantity": "reaction energy", "definition": "The energy of the products apart less that of the reactants apart. It's negative where the step releases energy. The surface after was relaxed from this path's end, and may not be in its lowest form.", "eV": {"r²SCAN+rVV10": -0.92, "CCSD(T) on a cluster": -0.87, "HSE06-D3(BJ)": -0.94, "rev-vdW-DF2": -0.92, "RPBE": -0.7, "ωB97M-V": -0.88}, "agreement": "The slab's 4 methods with dispersion agree on the sign, and span 0.06 eV, or 7% of r²SCAN+rVV10's value. RPBE, without dispersion, has the same sign as r²SCAN+rVV10.", "zero_point_term_to_add_eV": {"r²SCAN+rVV10": -0.07}}, {"quantity": "reaction energy before anything leaves", "definition": "The energy of the path's end less that of the reactants apart.", "eV": {"r²SCAN+rVV10": -0.95, "CCSD(T) on a cluster": -0.92, "HSE06-D3(BJ)": -1.01, "rev-vdW-DF2": -0.97, "RPBE": -0.68, "ωB97M-V": -0.93}, "agreement": "The slab's 4 methods with dispersion agree on the sign, and span 0.08 eV, or 8% of r²SCAN+rVV10's value. RPBE, without dispersion, has the same sign as r²SCAN+rVV10.", "zero_point_term_to_add_eV": {"r²SCAN+rVV10": -0.02}}, {"quantity": "desorption energy of what leaves", "definition": "The energy of the products apart less that of the path's end. It includes the surface's relaxation afterwards, and no barrier to it was searched for.", "eV": {"r²SCAN+rVV10": 0.03, "CCSD(T) on a cluster": 0.05, "HSE06-D3(BJ)": 0.06, "rev-vdW-DF2": 0.05, "RPBE": -0.03, "ωB97M-V": 0.06}, "agreement": "The slab's 4 methods with dispersion agree on the sign, and span 0.03 eV.", "zero_point_term_to_add_eV": {"r²SCAN+rVV10": -0.05}}], "rate_constants": {"about": "log₁₀ of rates in s⁻¹ over one saddle at one site, by harmonic transition-state theory. Each takes its method's energies, and r²SCAN+rVV10's quantum vibrations of the atoms that the zero-point terms cover, with those under 50 cm⁻¹ raised to that. The spread is that of the methods with dispersion. It isn't the whole error, since tunnelling, other paths, anharmonic motion and the other atoms' entropy are left out. None is given where a barrier is too low for the theory, or from a molecule that the method binds by under 3kT. They haven't been checked against measurements, and aren't rates of growth or etching.", "tables": [{"of": "From the gas over the saddle. It's for a free site and an ideal gas at 1 Torr, and holds while adsorbed molecules mostly desorb again. None is given where they would mostly fill the site.", "rates": [{"celsius": 25, "log10_per_second": {"r²SCAN+rVV10": -13.2, "CCSD(T) on a cluster": -17.1, "HSE06-D3(BJ)": -12.3, "rev-vdW-DF2": -12.2, "RPBE": -21.6, "ωB97M-V": -15.7}, "spread_in_decades": 4.9}, {"celsius": 250, "log10_per_second": {"r²SCAN+rVV10": -6.2, "CCSD(T) on a cluster": -8.4, "HSE06-D3(BJ)": -5.7, "rev-vdW-DF2": -5.6, "RPBE": -11.0, "ωB97M-V": -7.6}, "spread_in_decades": 2.8}, {"celsius": 600, "log10_per_second": {"r²SCAN+rVV10": -2.4, "CCSD(T) on a cluster": -3.7, "HSE06-D3(BJ)": -2.0, "rev-vdW-DF2": -2.0, "RPBE": -5.2, "ωB97M-V": -3.2}, "spread_in_decades": 1.7}]}, {"of": "From the path's start over the saddle. The molecule can desorb instead, so this doesn't rank gases by how readily they react.", "rates": [{"celsius": 25, "log10_per_second": {"r²SCAN+rVV10": -6.2, "CCSD(T) on a cluster": -10.5, "HSE06-D3(BJ)": -6.8, "rev-vdW-DF2": -5.3, "RPBE": null, "ωB97M-V": -8.9}, "spread_in_decades": 5.2}, {"celsius": 250, "log10_per_second": {"r²SCAN+rVV10": 1.7, "CCSD(T) on a cluster": -0.7, "HSE06-D3(BJ)": 1.4, "rev-vdW-DF2": 2.2, "RPBE": null, "ωB97M-V": 0.2}, "spread_in_decades": 2.9}, {"celsius": 600, "log10_per_second": {"r²SCAN+rVV10": null, "CCSD(T) on a cluster": null, "HSE06-D3(BJ)": 5.7, "rev-vdW-DF2": null, "RPBE": null, "ωB97M-V": null}}]}]}, "notes": ["A separate search over sites and conformers found no product of this equation alone that lies more than 0.05 eV below this path's."], "states": {"about": "All of these are r²SCAN+rVV10's, unless a key names another method. An atom's number is its place in the cell, and a bonded neighbour is any atom within about 1.3 times the sum of the covalent radii, which at a saddle can be a mere contact. Energies count from the surface before the step, with any arriving gas far away. An imaginary wavenumber is from DFT's curvature along a direction that the optimiser's model gave, so its size is a lower limit. Stiff vibrations are the harmonic ones above 1300 cm⁻¹, of the atoms around the reacting bonds alone. Bader's charges are left out where their basins were doubtful, and on a slab with covalent bonds between like atoms, where their signs can mislead. Löwdin's are on another scale, and are too positive by the electrons that their orbitals miss, as their mean shows. A slab's gap and edges are those of the whole thin slab at its k-points, surface states and underside included, so they aren't the material's own. Those points omit Γ, so they can overstate even the slab's gap, and serve only to compare states. Where a molecule has no bound empty level, its LUMO is a state of its box. The dipole is the whole cell's, and is positive where its positive end is on top.", "in_order": [{"state": "the surface before the step", "is": "a minimum", "lengths_Å": {"Si49–H73": 1.49}, "stiff_vibrations_per_cm": [2155, 2162], "bonded_neighbours_Å": {"Si49": "H73 1.49, Si41 2.36, Si48 2.36, Si52 2.41", "H73": "Si49 1.49"}, "loewdin_charges_e": {"Si49": 0.15, "H73": -0.04, "mean of all atoms": 0.04}, "gap_eV": {"r²SCAN+rVV10": 1.69, "HSE06-D3(BJ)": 2.12}, "band_edges_from_the_vacuum_eV": {"r²SCAN+rVV10": {"highest_filled": -5.24, "lowest_empty": -3.56}, "HSE06-D3(BJ)": {"highest_filled": -5.49, "lowest_empty": -3.37}}, "dipole_e_Å": 0.04}, {"state": "the arriving gas", "is": "a molecule of HBr", "lengths_Å": {"Br81–H82": 1.42}, "stiff_vibrations_per_cm": [2637], "bonded_neighbours_Å": {"Br81": "H82 1.42", "H82": "Br81 1.42"}, "loewdin_charges_e": {"Br81": -0.14, "H82": 0.22, "mean of all atoms": 0.04}, "homo_lumo_gap_eV": {"r²SCAN+rVV10": 6.8, "HSE06-D3(BJ)": 7.31}}, {"state": "the path's start", "is": "a minimum", "energy_eV": -0.17, "lengths_Å": {"Si49–Br81": 4.27, "H73–H82": 1.77, "Br81–H82": 1.43, "Si49–H73": 1.5}, "stiff_vibrations_per_cm": [2078, 2159, 2459], "bonded_neighbours_Å": {"Si49": "H73 1.50, Si41 2.35, Si48 2.36, Si52 2.41", "H73": "Si49 1.50", "Br81": "H82 1.43", "H82": "Br81 1.43"}, "loewdin_charges_e": {"Si49": 0.15, "H73": -0.08, "Br81": -0.14, "H82": 0.19, "mean of all atoms": 0.04}, "gap_eV": {"r²SCAN+rVV10": 1.68, "HSE06-D3(BJ)": 2.12}, "dipole_e_Å": -0.06}, {"state": "the saddle", "is": "a saddle", "energy_eV": 0.94, "lengths_Å": {"Si49–Br81": 2.92, "H73–H82": 0.86, "Br81–H82": 1.97, "Si49–H73": 1.77}, "angles_deg": {"H82–Br81–Si49": 40, "H73–Si49–Br81": 69, "Br81–H82–H73": 165, "Si49–H73–H82": 86}, "imaginary_wavenumber_per_cm": 608, "stiff_vibrations_per_cm": [2154, 2688], "bonded_neighbours_Å": {"Si49": "H73 1.77, Si41 2.34, Si48 2.34, Si52 2.41", "H73": "H82 0.86, Si49 1.77", "Br81": "none", "H82": "H73 0.86"}, "loewdin_charges_e": {"Si49": 0.34, "H73": 0.03, "Br81": -0.47, "H82": 0.17, "mean of all atoms": 0.04}, "gap_eV": {"r²SCAN+rVV10": 1.62, "HSE06-D3(BJ)": 2.06}, "dipole_e_Å": -0.14}, {"state": "the path's end", "is": "a minimum", "energy_eV": -0.95, "lengths_Å": {"Si49–Br81": 2.26, "H73–H82": 0.74, "Br81–H82": 3.16, "Si49–H73": 4.56}, "stiff_vibrations_per_cm": [2169, 4398], "bonded_neighbours_Å": {"Si49": "Br81 2.26, Si48 2.35, Si41 2.35, Si52 2.41", "H73": "H82 0.74", "Br81": "Si49 2.26", "H82": "H73 0.74"}, "loewdin_charges_e": {"Si49": 0.29, "H73": 0.03, "Br81": -0.2, "H82": 0.03, "mean of all atoms": 0.04}, "gap_eV": {"r²SCAN+rVV10": 1.67, "HSE06-D3(BJ)": 2.1}, "dipole_e_Å": -0.1}, {"state": "the surface after the step", "is": "a minimum", "lengths_Å": {"Si49–Br81": 2.25}, "stiff_vibrations_per_cm": [2165], "bonded_neighbours_Å": {"Si49": "Br81 2.25, Si41 2.35, Si48 2.35, Si52 2.41", "Br81": "Si49 2.25"}, "loewdin_charges_e": {"Si49": 0.29, "Br81": -0.2, "mean of all atoms": 0.04}, "gap_eV": {"r²SCAN+rVV10": 1.67, "HSE06-D3(BJ)": 2.1}, "band_edges_from_the_vacuum_eV": {"r²SCAN+rVV10": {"highest_filled": -5.45, "lowest_empty": -3.78}, "HSE06-D3(BJ)": {"highest_filled": -5.7, "lowest_empty": -3.6}}, "dipole_e_Å": -0.1}, {"state": "the leaving gas", "is": "a molecule of H₂", "lengths_Å": {"H73–H82": 0.74}, "stiff_vibrations_per_cm": [4427], "bonded_neighbours_Å": {"H73": "H82 0.74", "H82": "H73 0.74"}, "loewdin_charges_e": {"H73": 0.04, "H82": 0.04, "mean of all atoms": 0.04}, "homo_lumo_gap_eV": {"r²SCAN+rVV10": 10.91, "HSE06-D3(BJ)": 11.49}}]}, "structures": {"about": "Positions in Å of the reacting groups and the atoms that hold them, with the vacuum along +z. The minima and saddles are r²SCAN+rVV10's. The slab is periodic in its plane, so two bonded atoms may be printed a cell apart.", "the path's start": "Si41 4.16 6.72 13.71; Si48 1.43 3.99 13.74; Si49 3.24 4.92 14.92; Si52 4.94 3.21 14.94; H73 2.91 5.31 16.33; Br81 -0.01 5.43 17.65; H82 1.31 5.35 17.08", "the saddle": "Si41 4.17 6.75 13.72; Si48 1.41 3.97 13.71; Si49 3.27 4.89 14.81; Si52 4.97 3.18 14.90; H73 3.76 5.16 16.49; Br81 1.09 6.00 16.40; H82 2.97 5.45 16.61", "the path's end": "Si41 4.16 6.73 13.72; Si48 1.42 3.99 13.71; Si49 3.22 4.93 14.90; Si52 4.93 3.22 14.95; H73 6.22 5.32 18.31; Br81 2.57 5.54 16.97; H82 5.49 5.39 18.18"}, "run_times": ["search for the step's paths with the learned potential PET-MAD and D3(BJ) (82 atoms): 585 s on 16 vCPUs (AMD EPYC).", "starts for a second search with the learned potential PET-MAD and D3(BJ) (82 atoms): 233 s on 8 vCPUs (Intel Xeon).", "searches for saddles and their ends with a learned potential, and not DFT (82 atoms): 21 s on one shared H100.", "single points on a second search's paths with the learned potential PET-MAD and D3(BJ) (82 atoms): 75 s on 4 vCPUs (AMD EPYC).", "r²SCAN+rVV10 relaxation, with the learned potential PET-MAD choosing the steps, 6 runs (80 to 82 atoms): 22 to 57 s each on 16 vCPUs (AMD EPYC).", "r²SCAN+rVV10 single point, with a search for lower electronic states, 9 runs (80 to 82 atoms): 44 to 71 s each on 16 vCPUs (AMD EPYC).", "r²SCAN+rVV10 relaxation of a molecule in the DFT code, with the learned potential PET-MAD choosing the steps, 2 runs (2 atoms): 11 to 15 s each on 8 vCPUs (AMD EPYC).", "r²SCAN+rVV10 single point of a molecule in the DFT code, with a search for lower electronic states, 2 runs (2 atoms): 13 to 18 s each on 8 vCPUs (AMD EPYC).", "r²SCAN+rVV10 search for saddles and their ends in the DFT code, with the learned potential PET-MAD choosing the steps (82 atoms): 427 s on 16 vCPUs (AMD EPYC).", "search for the lowest product with the learned potential PET-MAD and D3(BJ) (82 atoms): 100 s on 16 vCPUs (Intel Xeon).", "first guesses at the step's saddles with the learned potential PET-MAD and D3(BJ) (82 atoms): 188 s on 16 vCPUs (Intel Xeon).", "relaxations with a learned potential, and not DFT (80 atoms): 11 s on one shared H100.", "checks of the proposed structures with the learned potential PET-MAD and D3(BJ) (82 atoms): 17 s on 8 vCPUs (AMD EPYC).", "rev-vdW-DF2 single point of a molecule in the DFT code, with a search for lower electronic states, 2 runs (2 atoms): 11 to 12 s each on 8 vCPUs (AMD EPYC).", "RPBE single point of a molecule in the DFT code, with a search for lower electronic states, 2 runs (2 atoms): 6 to 7 s each on 8 vCPUs (AMD EPYC).", "HSE06-D3(BJ) single point of a molecule in the DFT code, with a search for lower electronic states, 2 runs (2 atoms): 12 to 15 s each on 8 vCPUs (AMD EPYC).", "ωB97M-V single point of a molecule in the DFT code, with a search for lower electronic states, 2 runs (2 atoms): 32 to 37 s each on 8 vCPUs (AMD EPYC).", "rev-vdW-DF2 single point, with a search for lower electronic states (80 atoms): 30 s on 16 vCPUs (AMD EPYC).", "RPBE single point, with a search for lower electronic states (80 atoms): 33 s on 16 vCPUs (AMD EPYC).", "HSE06-D3(BJ) single point, with a search for lower electronic states (80 atoms): 14 s on one H200.", "ωB97M-V single point, with a search for lower electronic states (80 atoms): 29 s on one H200.", "rev-vdW-DF2 single points on 4 structures in the DFT code, with a search for lower electronic states (82 atoms): 120 s on 16 vCPUs (AMD EPYC).", "RPBE single points on 4 structures in the DFT code, with a search for lower electronic states (82 atoms): 108 s on 16 vCPUs (AMD EPYC).", "HSE06-D3(BJ) single points on 4 structures in the DFT code, with a search for lower electronic states (82 atoms): 50 s on one H200.", "ωB97M-V single points on 4 structures in the DFT code, with a search for lower electronic states (82 atoms): 127 s on one H200.", "r²SCAN+rVV10 force constants by finite differences in the DFT code, 5 runs (80 to 82 atoms): 174 to 262 s each on 16 vCPUs (AMD EPYC).", "r²SCAN+rVV10 force constants by finite differences in the DFT code, 2 runs (2 atoms): 19 to 25 s each on 8 vCPUs (AMD EPYC).", "single points of a molecule or a capped cluster in HSE06-D3(BJ), ωB97M-V, r²SCAN+rVV10, in a triple-zeta basis, in the DFT code, 7 runs (2 to 16 atoms): 4 to 11 s each on 8 vCPUs (AMD EPYC).", "CCSD(T) of a molecule or a capped cluster in a triple-zeta basis, with MP2 in a quadruple-zeta one, in the DFT code, 3 runs (2 to 14 atoms): 4 to 44 s each on 8 vCPUs (AMD EPYC).", "CCSD(T) of a molecule or a capped cluster in a triple-zeta basis, with MP2 in a quadruple-zeta one, in the DFT code, 4 runs (14 to 16 atoms): 24 to 35 s each on 16 vCPUs (AMD EPYC)."]}